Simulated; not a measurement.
{"material": "amorphous SiO₂/largely crystalline HfO₂ with an oxide layer of 50% Gd and 50% Zr", "family": "dipole layers between amorphous silica and largely crystalline hafnia", "design": {"dopant": "Gd", "codopant": "Zr", "share": 50}, "added_cations_1e14_per_cm2": {"Gd": 3.63, "Zr": 3.63}, "method": "Learned potentials made this structure. NEP89 quenched the two films, and PET-MAD relaxed them, and then, with every mass set to 25 u, melted the middle of the stack at 5000 K, held it at 3200 K for 4.5 ps, cooled it to 1400 K in 9 ps and then to 100 K, and relaxed it. r²SCAN in VASP at 420 eV (PAW, Γ point, dipole correction) then relaxed it for up to 12 steps, towards 0.12 eV/Å. Atoms tagged 0 stayed where the potentials put them, and those tagged 2 moved as one body. A threshold shift is the vacuum step of a blank, which is the same stack with a layer of HfO₂, less this stack's. The learned potential is poor for open 4f shells, so it melted Y in place of Gd, and only the DFT relaxation tells the two apart. There Gd is trivalent, with its 4f electrons held in the core, so their levels are left out of the gap. Our DFT code has no PAW file of Eu, Gd or Yb with 4f in the core, so VASP calculated these cells. The undoped ones are our DFT code's.", "check_against_measurements": "This method missed its check: for six elements, differences between mean shifts were 0.32 V off, where 0.25 was allowed and predicting no change gives 0.44. That supports a large change's direction, and not its size. The other quantities are unchecked. Measured with Gd alone, in other stacks: about −0.35 V from a cap of unknown dose, though +0.11 V without the gate's silicon overlayer (Caraveo-Frescas et al., Applied Physics Letters, 2012). No measured shift was compared for Zr.", "limits": "There is no silicon channel, gate metal or fixed charge, and the layer was put at the interface by hand. The potentials have no explicit long-range electrostatics. PET-MAD's energies favour large dipoles more than r²SCAN's do, so it probably exaggerates differences between layers. The slab's free faces can set its gap. The melt's height is fixed by an assumed volume for each oxide, which the added thickness mostly repeats.", "note": "This is one small glass. Its step scatters from glass to glass by 0.6 to 1.2 V, depending on the layer, so only the mean of many is a prediction. A state's shares are of its weight inside VASP's PAW spheres, and another division would give other shares.", "zero_of_the_shifts": "The blank only adds HfO₂ to HfO₂, which should shift nothing, yet its vacuum step lies 0.26 ± 0.05 V from that of the stack with no layer, for an unknown cause. So the zero of these shifts is unsure by about that much, and those from the blank were mostly more negative than the measured ones. This layer's mean shift is negative from the blank and positive from the stack with no layer, so the calculation doesn't show which way it moves a threshold.", "threshold_shift_of_all_cells_V": {"mean": -0.202, "standard_error": 0.063, "cells": 128, "mean_from_the_stack_with_no_layer": 0.063}, "r2SCAN": {"vacuum_step_hafnia_less_silica_eV": -1.487, "slab_gap_eV": 4.498, "highest_filled_state_shares": {"O": 0.93, "Si": 0.01, "Hf": 0.02, "Gd": 0.02, "Zr": 0.02}, "lowest_empty_state_shares": {"O": 0.11, "Si": 0.01, "Hf": 0.12, "Gd": 0.01, "Zr": 0.75}, "threshold_shift_V": -0.29, "largest_force_left_eV_per_angstrom": 0.177, "dopants": {"Gd": {"effective_coordination_number": 6.67, "oxygen_bond_angstrom": 2.355, "share_of_its_oxygens_on_Si": 0.58, "share_of_its_oxygens_on_Hf": 0.75}, "Zr": {"effective_coordination_number": 5.22, "oxygen_bond_angstrom": 2.107, "share_of_its_oxygens_on_Si": 0.55, "share_of_its_oxygens_on_Hf": 0.55}}, "Si_O_Si_bridges": 35, "oxygens_on_one_Si": 26, "O_O_bonds": 0}, "structure_from_the_learned_potentials": {"cell_angstrom": [10.5, 10.5, 30.0], "elements": "O O Si O Si Si Si O O O O Si O O O O O O O Si O Si O Si O Si Si O O Si O Si O O O O O Si O O Si O Si Si O O Si O O O O Si Si O O O Si O Si O O O O O O O O Si O Si Si O O O O O Hf O O Hf Hf Hf O O Hf O O O O O Hf O O Hf Hf Hf Hf O O O O O Hf O Hf O O O Hf O O O O O O O Hf Hf Hf Hf Hf O Hf Hf O O O O O O Hf O O Hf O O O Hf O O Hf O O O O Gd O O Zr O O Zr O Zr Gd O O O O O Zr O Gd O Gd O", "tags": "1010111001001001011010101001001001000011101110100000010011100111011000101121211111112112222112121211112112212112222211111121211111112111122111111111111111111111111111", "positions_angstrom": [[3.436, 1.504, 10.317], [4.858, 1.587, 7.885], [5.079, 6.985, 9.756], [4.294, 5.002, 6.964], [2.514, 2.459, 15.392], [3.791, 5.742, 12.359], [6.202, 6.1, 17.877], [9.667, 4.363, 6.368], [8.791, 8.791, 8.511], [3.409, 8.429, 15.114], [9.619, 6.216, 8.031], [8.195, 3.984, 6.989], [4.243, 6.259, 10.911], [8.882, 0.385, 5.417], [7.023, 5.058, 6.633], [8.421, 2.314, 10.989], [2.601, 3.229, 6.152], [2.472, 0.488, 13.02], [6.512, 3.903, 10.797], [2.325, 1.642, 6.253], [1.532, 6.618, 15.242], [7.65, 1.052, 6.263], [9.659, 6.152, 18.52], [9.894, 7.629, 8.768], [6.12, 8.529, 13.149], [5.708, 5.776, 7.221], [1.197, 8.036, 6.492], [9.976, 7.335, 10.363], [0.794, 8.129, 8.089], [0.125, 5.529, 6.938], [6.082, 8.09, 10.464], [8.999, 10.402, 8.517], [2.305, 1.253, 7.856], [2.85, 4.412, 12.22], [0.942, 1.291, 5.51], [7.701, 0.554, 7.815], [5.988, 5.991, 8.808], [3.509, 1.893, 8.763], [7.615, 10.068, 11.58], [10.321, 5.936, 12.685], [7.446, 1.826, 15.085], [0.524, 9.231, 5.639], [6.974, 8.565, 11.76], [10.262, 9.532, 17.139], [4.722, 2.459, 12.962], [8.339, 3.732, 8.586], [2.184, 7.784, 14.292], [3.242, 3.494, 8.772], [4.696, 9.592, 7.329], [5.389, 7.23, 6.559], [7.774, 2.646, 6.21], [4.857, 0.524, 6.628], [4.173, 8.086, 7.236], [8.823, 5.0, 10.807], [3.883, 7.493, 8.73], [3.593, 0.827, 5.644], [8.02, 3.722, 10.206], [2.752, 6.813, 13.076], [9.34, 6.371, 11.518], [1.544, 5.079, 7.598], [6.196, 0.616, 5.729], [9.833, 0.692, 12.616], [7.569, 4.853, 13.918], [8.065, 7.325, 12.153], [0.556, 6.672, 5.871], [9.469, 0.301, 9.99], [1.066, 8.872, 13.911], [10.387, 0.167, 5.997], [2.803, 8.039, 6.376], [2.924, 4.26, 7.367], [8.783, 0.751, 11.379], [10.269, 0.291, 7.607], [5.083, 2.774, 21.289], [8.468, 0.963, 21.798], [6.13, 4.504, 22.759], [6.722, 2.976, 16.026], [1.855, 6.25, 23.736], [4.715, 9.774, 17.049], [1.192, 1.608, 15.87], [10.497, 6.564, 16.687], [1.514, 6.364, 20.014], [1.516, 2.763, 20.095], [6.611, 4.788, 18.77], [6.787, 7.503, 18.489], [9.54, 1.002, 23.514], [10.411, 4.617, 15.897], [0.02, 0.079, 18.39], [6.129, 1.004, 22.767], [8.326, 2.752, 23.861], [3.185, 8.002, 23.698], [7.018, 6.256, 22.141], [9.007, 8.607, 17.6], [2.986, 7.974, 19.905], [1.856, 9.748, 23.74], [4.099, 8.006, 21.803], [7.019, 2.753, 22.142], [3.249, 4.468, 17.833], [8.324, 6.246, 23.857], [7.89, 9.74, 19.897], [7.999, 6.166, 20.406], [2.525, 10.026, 18.21], [8.293, 1.191, 17.867], [9.542, 4.502, 23.501], [0.33, 8.125, 20.021], [8.351, 4.499, 15.739], [3.181, 1.0, 23.687], [0.104, 2.744, 22.798], [5.802, 0.959, 18.587], [7.019, 9.754, 22.145], [8.56, 4.268, 21.761], [2.564, 6.284, 21.845], [8.324, 9.748, 23.867], [0.103, 6.249, 22.8], [0.103, 9.748, 22.809], [6.128, 8.004, 22.768], [0.816, 4.497, 24.574], [4.114, 4.512, 21.82], [4.144, 1.014, 21.841], [3.905, 1.034, 17.937], [8.959, 4.478, 19.648], [3.048, 2.211, 12.153], [8.51, 8.128, 21.758], [9.541, 8.002, 23.51], [8.739, 7.832, 19.607], [3.183, 4.504, 23.686], [10.132, 2.657, 19.155], [2.607, 2.809, 21.888], [2.619, 9.738, 21.848], [4.656, 3.078, 17.933], [5.075, 6.265, 21.276], [6.674, 2.764, 18.142], [3.14, 1.133, 20.0], [0.815, 1.002, 24.583], [9.075, 0.978, 19.845], [5.137, 5.49, 13.25], [8.893, 6.666, 15.417], [0.437, 4.652, 20.362], [1.854, 2.749, 23.734], [0.814, 7.996, 24.581], [5.101, 9.749, 21.257], [1.672, 9.838, 19.971], [8.998, 2.396, 15.336], [4.552, 6.16, 17.721], [2.033, 2.735, 18.157], [3.724, 1.434, 15.781], [5.036, 9.913, 14.814], [0.554, 0.924, 20.662], [3.019, 4.556, 19.925], [0.721, 0.334, 13.999], [1.834, 6.104, 18.006], [6.38, 8.3, 15.696], [6.276, 3.712, 12.766], [0.925, 8.425, 16.928], [10.077, 2.049, 17.093], [6.891, 9.698, 17.562], [7.671, 2.649, 20.045], [8.615, 3.743, 17.655], [2.757, 3.991, 15.873], [9.978, 10.437, 15.847], [6.743, 5.734, 16.349], [7.024, 6.973, 14.494], [6.925, 0.385, 15.542], [1.214, 4.908, 13.899], [7.211, 2.08, 13.525], [3.228, 8.111, 17.413], [1.853, 2.722, 13.869]]}, "structure_after_r2SCAN": {"cell_angstrom": [10.5, 10.5, 30.0], "elements": "O O Si O Si Si Si O O O O Si O O O O O O O Si O Si O Si O Si Si O O Si O Si O O O O O Si O O Si O Si Si O O Si O O O O Si Si O O O Si O Si O O O O O O O O Si O Si Si O O O O O Hf O O Hf Hf Hf O O Hf O O O O O Hf O O Hf Hf Hf Hf O O O O O Hf O Hf O O O Hf O O O O O O O Hf Hf Hf Hf Hf O Hf Hf O O O O O O Hf O O Hf O O O Hf O O Hf O O O O Gd O O Zr O O Zr O Zr Gd O O O O O Zr O Gd O Gd O", "tags": "1010111001001001011010101001001001000011101110100000010011100111011000101121211111112112222112121211112112212112222211111121211111112111122111111111111111111111111111", "positions_angstrom": [[3.464, 1.429, 10.294], [4.858, 1.587, 7.885], [5.087, 6.999, 9.725], [4.294, 5.002, 6.964], [2.271, 2.378, 15.173], [3.757, 5.689, 12.289], [5.936, 6.018, 17.547], [9.667, 4.363, 6.368], [8.791, 8.791, 8.511], [3.136, 8.397, 14.804], [9.619, 6.216, 8.031], [8.195, 3.984, 6.989], [4.306, 6.24, 10.894], [8.882, 0.385, 5.417], [7.023, 5.058, 6.633], [8.486, 2.402, 10.894], [2.601, 3.229, 6.152], [2.598, 0.289, 13.084], [6.374, 3.74, 10.722], [2.325, 1.642, 6.253], [1.286, 6.566, 14.984], [7.65, 1.052, 6.263], [9.456, 6.13, 18.294], [9.894, 7.629, 8.768], [5.883, 8.568, 12.918], [5.708, 5.776, 7.221], [1.197, 8.036, 6.492], [9.939, 7.353, 10.36], [0.794, 8.129, 8.089], [0.125, 5.529, 6.938], [6.072, 8.167, 10.303], [8.999, 10.402, 8.517], [2.305, 1.253, 7.856], [3.033, 4.229, 12.179], [0.942, 1.291, 5.51], [7.701, 0.554, 7.815], [5.988, 5.991, 8.808], [3.509, 1.893, 8.763], [7.511, 10.162, 11.496], [10.148, 5.879, 12.586], [7.326, 1.744, 14.786], [0.524, 9.231, 5.639], [6.872, 8.663, 11.642], [10.027, 9.48, 16.823], [4.687, 2.139, 13.07], [8.339, 3.732, 8.586], [1.941, 7.696, 13.992], [3.242, 3.494, 8.772], [4.696, 9.592, 7.329], [5.389, 7.23, 6.559], [7.774, 2.646, 6.21], [4.857, 0.524, 6.628], [4.173, 8.086, 7.236], [8.523, 5.147, 10.72], [3.883, 7.493, 8.73], [3.593, 0.827, 5.644], [7.92, 3.753, 10.167], [2.557, 6.655, 12.853], [9.175, 6.427, 11.464], [1.544, 5.079, 7.598], [6.196, 0.616, 5.729], [9.771, 0.745, 12.527], [7.442, 4.771, 13.615], [7.951, 7.43, 12.091], [0.556, 6.672, 5.871], [9.441, 0.315, 9.984], [0.843, 8.748, 13.487], [10.387, 0.167, 5.997], [2.803, 8.039, 6.376], [2.924, 4.26, 7.367], [8.696, 0.833, 11.321], [10.269, 0.291, 7.607], [4.756, 2.731, 20.956], [8.131, 0.923, 21.444], [5.793, 4.461, 22.392], [6.519, 2.908, 15.662], [1.518, 6.208, 23.369], [4.441, 9.77, 16.713], [0.965, 1.52, 15.656], [10.275, 6.494, 16.433], [1.169, 6.337, 19.679], [1.2, 2.74, 19.804], [6.339, 4.719, 18.46], [6.539, 7.422, 18.144], [9.204, 0.959, 23.147], [10.226, 4.5, 15.733], [-0.23, 0.077, 18.034], [5.792, 0.961, 22.4], [7.99, 2.709, 23.494], [2.848, 7.959, 23.331], [6.681, 6.214, 21.774], [8.77, 8.569, 17.302], [2.662, 7.912, 19.582], [1.519, 9.705, 23.373], [3.763, 7.958, 21.454], [6.682, 2.71, 21.775], [2.971, 4.42, 17.558], [7.988, 6.203, 23.49], [7.599, 9.697, 19.553], [7.691, 6.13, 20.072], [2.282, 9.981, 17.912], [8.076, 1.204, 17.53], [9.205, 4.459, 23.134], [0.024, 8.117, 19.717], [8.153, 4.473, 15.446], [2.844, 0.957, 23.32], [-0.233, 2.701, 22.431], [5.574, 0.924, 18.243], [6.682, 9.711, 21.778], [8.211, 4.231, 21.413], [2.236, 6.234, 21.496], [7.987, 9.705, 23.5], [-0.234, 6.207, 22.434], [-0.234, 9.705, 22.442], [5.791, 7.961, 22.401], [0.479, 4.454, 24.207], [3.792, 4.469, 21.478], [3.817, 0.974, 21.497], [3.674, 0.961, 17.657], [8.658, 4.452, 19.348], [3.063, 1.992, 12.143], [8.163, 8.084, 21.411], [9.204, 7.959, 23.143], [8.435, 7.791, 19.28], [2.846, 4.461, 23.319], [9.807, 2.649, 18.946], [2.299, 2.759, 21.556], [2.299, 9.703, 21.496], [4.371, 3.026, 17.625], [4.745, 6.223, 20.929], [6.408, 2.727, 17.793], [2.836, 1.133, 19.658], [0.478, 0.959, 24.216], [8.766, 0.932, 19.505], [5.054, 5.572, 13.278], [8.658, 6.535, 15.236], [0.151, 4.615, 20.086], [1.517, 2.706, 23.367], [0.477, 7.954, 24.214], [4.768, 9.705, 20.905], [1.361, 9.798, 19.63], [8.842, 2.348, 15.107], [4.286, 6.062, 17.41], [1.61, 2.78, 17.833], [3.488, 1.404, 15.585], [4.65, 10.029, 14.416], [0.248, 0.868, 20.328], [2.722, 4.478, 19.606], [0.589, 0.197, 13.854], [1.569, 6.028, 17.708], [6.058, 8.209, 15.44], [6.084, 3.606, 12.676], [0.692, 8.354, 16.685], [9.904, 2.175, 16.882], [6.643, 9.645, 17.176], [7.348, 2.593, 19.702], [8.348, 3.747, 17.373], [2.509, 3.932, 15.567], [9.791, 10.232, 15.429], [6.474, 5.624, 16.032], [6.679, 6.914, 14.23], [6.711, 0.321, 15.176], [1.073, 4.775, 13.69], [7.214, 2.034, 13.202], [3.013, 8.053, 17.088], [1.651, 2.53, 13.608]]}, "run_times": ["melt and quench of 2 cells with the learned potential PET-MAD, 64 runs (166 atoms): 2,068 to 4,930 s each on 4 vCPUs (AMD EPYC, Intel Xeon).", "r²SCAN relaxation in VASP, 128 runs (166 atoms): 1,004 to 11,550 s each on 16 vCPUs (AMD EPYC, Intel Xeon).", "HSE06 single point in VASP, 4 runs (166 atoms): 1,607 to 2,056 s each on 16 vCPUs (AMD EPYC, Intel Xeon)."]}